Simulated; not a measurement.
{"formula": "Mg3FeO4", "space_group": "C2/m", "property": "magnetic ordering temperature, exchange couplings and magnons", "method": {"name": "r²SCAN+U (U = 2.5 eV on Fe) fit to collinear orders' energies, with a classical Monte Carlo", "program": "The DFT code and UppASD 6.0.2", "known_error": "On oxides and fluorides with a U it was mostly too low, and came within a quarter of the measured ordering temperature for 7 of 9 in our first test but only 1 of 11 in a second, where it gave 0.1 to 2 times the measured one, and it was far too high for a ferromagnetic iodide."}, "notes": ["The couplings are from the energies of collinear orders, with the relaxed crystal held. 15 runs were made, in cells of up to 32 atoms. The k-meshes have 30 to 60 points.", "The magnons are from linear spin-wave theory without anisotropy.", "The Curie–Weiss temperature is much rougher than an ordering temperature, and can have the wrong sign where couplings compete.", "A coupling's neighbours are the number of such pairs that an atom of its first site has, on average.", "With the same couplings, quantum spins S would have mean-field and Curie–Weiss temperatures (S + 1)/S times as large as these classical ones.", "With a U the couplings and magnons may still be too strong. Classical spins order too low, which can hide that in the temperature.", "The remaining notes are on the crystal's structure and ground state.", "In our tests on oxides, the gap in r²SCAN with a U missed measured ones by 0.5 eV on average, and was about as often too wide as too narrow.", "r²SCAN+U can choose the wrong magnetic order, or give one to a crystal that really has none.", "With a U, an order of the d orbitals can distort a crystal far more than it really does."], "caution": "The crystal's structure or ground state is in some doubt; see the notes after the results.", "values": {"neel_temperature_K": 20, "mean_field_temperature_K": 43, "curie_weiss_temperature_K": -54, "model_keeps_the_order": true, "magnon_bandwidth_meV": 5.6, "fastest_magnon_speed_km_per_s": 2.6, "slowest_magnon_speed_km_per_s": 0.34, "mean_spins_with_what_they_induce_μB": {"Fe": 4.0}, "chief_couplings": [{"pair": "Fe–Fe", "distance_Å": 2.99, "neighbours": 2, "spins": "opposed", "J_meV": -4.89}, {"pair": "Fe–Fe", "distance_Å": 5.22, "neighbours": 4, "spins": "parallel", "J_meV": 0.01}, {"pair": "Fe–Fe", "distance_Å": 5.98, "neighbours": 4, "spins": "opposed", "J_meV": -0.56}, {"pair": "Fe–Fe", "distance_Å": 5.98, "neighbours": 2, "spins": "parallel", "J_meV": -0.4}, {"pair": "Fe–Fe", "distance_Å": 5.98, "neighbours": 2, "spins": "parallel", "J_meV": -0.36}, {"pair": "Fe–Fe", "distance_Å": 6.63, "neighbours": 2, "spins": "opposed", "J_meV": -0.29}]}, "structure": {"cell": {"a": 5.986, "b": 8.556, "c": 2.986, "beta": 91.38}, "sites": [["Mg", "2a", 0, 0, 0], ["Mg", "4f", 0.25, 0.25, 0.5], ["Fe", "2b", 0, 0.5, 0], ["O", "4g", 0, 0.2435, 0], ["O", "4i", 0.2446, 0, 0.518]], "relaxed_in": "r²SCAN+U (U = 2.5 eV on Fe)", "starting_structure": "a calculated one from the Alexandria database"}, "ground_state": {"method": "r²SCAN+U", "program": "dft", "energy_above_hull_meV_per_atom": 13, "magnetic_order": "antiferromagnetic"}, "notes_on_the_results": {"notes": ["They are fitted to E = −Σ J e·e over pairs of unit vectors, so a positive J favours parallel spins. There are 6 couplings, out to 6.6 Å, which take in those of longer bonds. The fit has no separate term for one bond within that reach, at 6.05 Å, so its coupling is either missing or taken in by others. The fit misses the energies by 0.00 meV per spin, where those energies span 13 meV per spin.", "All of one atom's couplings add up to: Fe +11.1 meV. In such a sum each counts as positive where it favours this order. In the model, parallel spins lie 13 meV per spin above this order, with the structure held.", "In the model this order is stable against every small turn, so no spiral, canting or other order lies lower.", "The remaining notes are on the crystal's structure and ground state.", "The crystal's relaxation began in space group Cmmm with 8 atoms in the primitive cell, and didn't keep that symmetry.", "The lowest calculated mixture of competing phases rests on the fitted energy of Fe, with which that metal's compounds are usually off by 0.1 eV for each of its atoms, and seldom by over 0.3. Alloys and other metal-rich compounds of Fe are left out in r²SCAN+U, and one of them might lower the mixture."]}, "run_times": {"this_property": ["r²SCAN+U single point, 2 runs (16 atoms, 60 k-points, spin-polarised): 12 to 22 s each on 4 vCPUs (AMD EPYC).", "r²SCAN+U single point, 13 runs (32 atoms, spin-polarised): from 9 s (36 k-points) to 23 s (40 k-points) on 16 vCPUs, summing to 2.8 min.", "UppASD, classical Heisenberg Monte Carlo temperature scan with the model's ground state and spin waves (2 spins and 16 couplings per cell, supercells of some thousands of spins): 14 s on 16 vCPUs (Intel Xeon).", "Together these used 51 vCPU-minutes."]}}